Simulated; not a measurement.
{"property": "core-level binding energies and their shifts (XPS)", "surface": "hydroxylated wurtzite ZnO(0001), with 5.6 bridging OH per nm²", "species": "EtSH (ethanethiol), adsorbed whole. Its S is bonded to 1 Zn of the surface. It donates 1 hydrogen bond. Within the slab 1 Zn–O bond opened.", "structure_from": "r²SCAN+rVV10 in our DFT code relaxed it, after a search with a learned potential. It's the lowest structure found in which the adsorbate stays whole, but the search also met a lower product of a reaction. In that functional it lies at -0.70 eV from the clean slab and the free adsorbate.", "series": ["Core levels after adsorption of ethyl compounds, EtX, on hydroxylated wurtzite ZnO(0001), with 5.6 bridging OH per nm², changing the head group X", "Core levels after adsorption of EtSH on hydroxylated (0001) faces of semiconductors, changing the compound", "Core levels after adsorption of EtSH on hydroxylated crystalline oxides, changing the oxide"], "slab": "The slab was cut from the bulk crystal, with 4 bilayers, of which the lowest 2 are held. It has one OH for every two top Zn, at places that were sought with the learned potential PET-MAD and ranked in r²SCAN+rVV10. Its back has H on half of the O, which fills its bands. Here its cell has 18 H, 54 O, 48 Zn, 2 C and S in all, on 1.08 nm², which makes 0.92 of the added species per nm². The slab is undoped, so the field of the crystal's spontaneous polarisation isn't screened by carriers.", "definition": "A binding energy is the energy that takes one electron out of that atom's core shell, with the other electrons relaxed and the nuclei held, as in the main line of an X-ray photoelectron spectrum (XPS). It counts from the clean face's vacuum level, with the substrate's own lines held where they are on the clean face, as spectra are aligned in practice. A measured spectrum counts from the sample's Fermi level, and so lies several eV lower, so it's the distances between the lines here, the substrate's included, that compare with one. A shift is this line less the other, so that a positive one is a higher binding energy. Its initial-state part is the change in the depth of the shell's Kohn–Sham level without a hole, and its final-state part is the rest, which is negative where the hole is better screened. Satellites, multiplets and vibrations are left out.", "method": "Plane-wave PAW DFT in VASP 6.6.1, in r²SCAN, HSE06 and PBEsol, all on that one structure, with a cutoff of 450 eV, real-space projectors, Gaussian smearing of 0.05 eV, the Γ point, and the Coulomb kernel cut off across the vacuum. The PAW files are H, O, Zn, C and S_GW. Each energy is the difference of two self-consistent total energies, with and without the hole (ΔSCF). The hole is spherical and has no spin, and the rest of the core is frozen. The runs have no spin. The electron leaves the slab. Our own classical correction turns the thin slab, with a hole in every cell, into a thick solid with one hole. It treats the hole as a charge in a layered dielectric (after Komsa and Pasquarello, Phys. Rev. Lett. 110, 095505, 2013), whose permittivity is the slab's own answer to a field in r²SCAN. With a hole the bands' fillings are held, with few or no empty bands, so VASP's warnings of too few bands and of their order are expected. The energy is minimised until a step gains under 3 meV, or for at most 16 steps (twice, if those still gain over 30), in PBEsol from the ground state's orbitals, and then in each other functional from the last one's. That aims at the state which grows out of the ground state, though where the hole pulls an empty level down, electrons can drift into it. Charges are Bader's, from critic2, and count the hole's own. They're only a rough guide to a shift, since a hole makes its atom's basin swell, and the border between two atoms of one element moves easily. So a species' gain of Bader electrons overstates what the hole draws from the slab, most of all where its atom is bonded to the surface. A bond here is a distance within about 0.4 Å of the sum of two covalent radii.", "scale": "The calculation gives only differences, so each functional is made to match one measured line of each element, which no shift depends on: S 2p3/2 at 170.2 eV in H2S gas (as given by Jolly, 1980); C 1s at 290.84 eV in CH4 gas (as given by Wang and Chong, 2025); Zn 2p3/2 at 1021.8 eV from the Fermi level in zinc (as given by the X-Ray Data Booklet), with HSE06 made to match r²SCAN on ZnMe2 gas instead; O 1s at 539.9 eV in H2O gas (as given by Ozaki et al., 2016). ", "known_errors": "Our lab check was on OH, water and small molecules on oxides, half of them on TiO₂. r²SCAN missed 14 measured shifts between two lines of one element in one sample by 0.30 eV on average, or 11% of their mean size (HSE06 by 0.31 eV and PBEsol by 0.29 eV), and by 1.1 at most, and had the right sign in 14 of the 14 of 0.2 eV or more. It missed 4 distances between lines of unlike elements by 0.34 eV on average, or 0.16% (HSE06 by 0.26 eV and PBEsol by 0.53 eV), and by 0.5 at most. That met our own marks. It had no case like this one, with such a species on this sort of substrate, so these values' errors may be larger. The scale of Zn is set in a metallic crystal, and carries over to other materials less well. On such scales r²SCAN's binding energies of gases were off from measurements by -0.1 to +0.1 eV for Sn, -1.2 to -0.3 eV for Ti, -1.1 to -0.3 eV for Cr, +0.3 to +0.4 eV for Fe and +0.2 to +0.9 eV for Co (at most 0.3%), and no other element was tested. A distance between such a line and another element's has that error too, and shifts between like compounds should be surer. On the molecules by which we chose the PAW files, r²SCAN's shifts differed on average from those of all-electron PySCF, whose whole core relaxes, by 0.29 eV for S (6%; 6 molecules; 0.05 eV in the final-state part alone), 0.05 eV for C (1%; 10 molecules; 0.03 eV in the final-state part alone), 0.14 eV for Zn (6%; 3 molecules; 0.29 eV in the final-state part alone) and 0.03 eV for O (2%; 8 molecules; 0.05 eV in the final-state part alone). In tests on a few insulators and semiconductors, a line moved by 0.03 eV on average and 0.16 at most with the holes twice as far apart, at the same coverage (21 holes, in PBEsol); by 0.03 eV on average and 0.10 at most with a thicker slab (9 holes, in PBEsol); by 0.01 eV on average and 0.08 at most with a finer k-mesh (15 holes, in PBEsol); by 0.03 eV on average and 0.13 at most with a cutoff of 600 eV and exact projectors (9 holes, in r²SCAN). Between our thin slabs of one compound, the distance of the substrate's own lines from each other varies by up to about 0.4 eV (0.7 in SrTiO₃). No shift of a surface species from a free molecule was checked against measurements, and such a one also has the error of the face's vacuum level. The lines are for this coverage, and include the field of the species in the other cells. In three PBEsol tests outside metals, a quarter of the coverage moved a line by 0.14 to 0.37 eV, or 14 to 27% of the species' change to the vacuum level. A line also depends on its structure: bonds 0.02 Å shorter moved one molecule's Hf 4f by 0.22 eV.", "substrate": {"about": "Its own lines are of a hole on one atom near the clean slab's middle, which is only 5 Å under its outermost atoms, moved by their initial-state shifts to the mean of that element's atoms there.", "doubt": "This polar slab has a field of its own, which tilted the inner levels by about 0.14 eV a bilayer in a PBEsol test of one ending. That lowers the top's lines against the substrate's own by roughly 0.2 eV, which isn't taken out, and can be most of a shift.", "binding_energy_eV": {"Zn 2p3/2": {"r²SCAN": 1024.07, "HSE06": 1024.06, "PBEsol": 1024.09}, "O 1s": {"r²SCAN": 533.28, "HSE06": 533.11, "PBEsol": 533.52}}, "standard_deviation_of_those_atoms'_levels_in_r²SCAN_eV": {"Zn": 0.13, "O": 0.07}, "electronic_permittivity_in_the_slab's_middle_in_r²SCAN": 4.6, "change_of_the_vacuum_level_from_the_clean_face's_in_r²SCAN_eV": 0.32}, "lines": [{"line": "S 2p3/2", "atom": "S1", "which_is": "S in EtSH, bonded to H and C, and to Zn of the surface", "atoms_like_it_with_itself": 1, "bond_lengths_ang": {"H": [1.36], "C": [1.83], "surface Zn": [2.44]}, "hydrogen_bonds": ["donated to O, 2.21 Å from the H"], "height_over_the_clean_face's_outermost_heavy_atom_ang": 1.0, "binding_energy_eV": {"r²SCAN": 167.32, "HSE06": 167.39, "PBEsol": 167.27}, "shifts": [{"from": "free EtSH's S bonded to H and C", "eV": {"r²SCAN": -1.85, "HSE06": -1.8, "PBEsol": -1.94}, "initial-state_part_in_r²SCAN_eV": -0.02, "final-state_part_in_r²SCAN_eV": -1.83}], "in_r²SCAN": {"bader_charge_without_and_with_the_hole_e": [-0.1, -0.11], "species'_gain_of_bader_electrons_with_the_hole": 0.27, "correction_for_the_hole's_images_already_included_eV": 3.15}}, {"line": "C 1s", "atom": "C2", "which_is": "C in EtSH, bonded to 2 H, C and S", "atoms_like_it_with_itself": 1, "bond_lengths_ang": {"H": [1.09, 1.09], "C": [1.51], "S": [1.83]}, "height_over_the_clean_face's_outermost_heavy_atom_ang": 1.9, "binding_energy_eV": {"r²SCAN": 289.42, "HSE06": 289.5, "PBEsol": 289.36}, "shifts": [{"from": "free EtSH's C bonded to 2 H, C and S", "eV": {"r²SCAN": -2.12, "HSE06": -2.06, "PBEsol": -2.22}, "initial-state_part_in_r²SCAN_eV": -0.64, "final-state_part_in_r²SCAN_eV": -1.48}], "in_r²SCAN": {"bader_charge_without_and_with_the_hole_e": [-0.11, -1.09], "species'_gain_of_bader_electrons_with_the_hole": 0.2, "correction_for_the_hole's_images_already_included_eV": 3.27}}, {"line": "C 1s", "atom": "C3", "which_is": "C in EtSH, bonded to 3 H and C", "atoms_like_it_with_itself": 1, "bond_lengths_ang": {"H": [1.09, 1.09, 1.09], "C": [1.51]}, "height_over_the_clean_face's_outermost_heavy_atom_ang": 1.9, "binding_energy_eV": {"r²SCAN": 288.94, "HSE06": 288.99, "PBEsol": 288.86}, "shifts": [{"from": "free EtSH's C bonded to 3 H and C", "eV": {"r²SCAN": -1.96, "HSE06": -1.92, "PBEsol": -2.06}, "initial-state_part_in_r²SCAN_eV": -0.53, "final-state_part_in_r²SCAN_eV": -1.43}], "in_r²SCAN": {"bader_charge_without_and_with_the_hole_e": [0.04, -1.12], "species'_gain_of_bader_electrons_with_the_hole": 0.14, "correction_for_the_hole's_images_already_included_eV": 3.29}}, {"line": "Zn 2p3/2", "atom": "Zn4", "which_is": "surface Zn bonded to 3 O, and to S of the species", "atoms_like_it_with_itself": 1, "bond_lengths_ang": {"O": [1.93, 1.94, 1.97], "species S": [2.44]}, "height_over_the_clean_face's_outermost_heavy_atom_ang": -1.3, "binding_energy_eV": {"r²SCAN": 1024.49, "HSE06": 1024.52, "PBEsol": 1024.46}, "shifts": [{"from": "the substrate's own line", "eV": {"r²SCAN": 0.42, "HSE06": 0.46, "PBEsol": 0.37}, "initial-state_part_in_r²SCAN_eV": 0.49, "final-state_part_in_r²SCAN_eV": -0.07}], "in_r²SCAN": {"bader_charge_without_and_with_the_hole_e": [1.23, 1.79], "correction_for_the_hole's_images_already_included_eV": 2.89}}, {"line": "O 1s", "atom": "O5", "which_is": "surface O bonded to H and 2 Zn", "atoms_like_it_with_itself": 1, "bond_lengths_ang": {"H": [0.96], "Zn": [2.04, 2.11]}, "height_over_the_clean_face's_outermost_heavy_atom_ang": 0.2, "binding_energy_eV": {"r²SCAN": 534.32, "HSE06": 534.24, "PBEsol": 534.39}, "shifts": [{"from": "the substrate's own line", "eV": {"r²SCAN": 1.04, "HSE06": 1.12, "PBEsol": 0.87}, "initial-state_part_in_r²SCAN_eV": 0.0, "final-state_part_in_r²SCAN_eV": 1.04}], "in_r²SCAN": {"bader_charge_without_and_with_the_hole_e": [-1.27, -0.81], "correction_for_the_hole's_images_already_included_eV": 2.99}}], "agreement_of_the_functionals": {"shifts_whose_sign_they_agree_on": 5, "shifts_whose_sign_they_disagree_on": 0, "their_mean_span": "0.16 eV, or 11% of the shifts' mean size"}, "clean_face's_top_atoms'_binding_energies_in_r²SCAN_eV": ["O bonded to H and 3 Zn, 0.0 Å deep: 534.63", "Zn bonded to 5 O, 1.1 Å deep: 1024.53", "Zn bonded to 4 O, 1.4 Å deep: 1024.38", "O bonded to 4 Zn, 1.7 Å deep: 533.29", "O bonded to 4 Zn, 2.1 Å deep: 533.06"], "structure": {"about": "In Å, with z along the outward normal. The atoms with lines are numbered, and the rest of the species and the slab's nearest atoms follow.", "cell_ang": [[11.174, 0.0, 0.0], [-5.587, 9.677, 0.0], [0.0, 0.0, 24.0]], "atoms": ["S1 0.00 0.00 0.00", "C2 0.46 1.53 0.90", "C3 -0.60 2.61 0.82", "Zn4 0.57 0.30 -2.36", "O5 2.93 0.31 -0.80", "H -0.27 3.49 1.37", "H -0.79 2.91 -0.21", "H -1.55 2.28 1.25", "H 1.40 1.85 0.45", "H 0.65 1.24 1.94", "H -1.34 0.21 -0.07", "H 3.46 0.34 0.01", "O 1.55 -1.23 -3.03", "O 1.56 1.85 -2.95", "O -1.32 0.15 -2.89", "Zn 3.41 1.72 -2.20", "Zn 3.32 -1.32 -2.09", "O -3.34 0.63 -0.92", "O 2.19 3.78 -0.90", "H -3.66 1.28 -0.28", "H 1.93 4.30 -0.13", "O -1.18 3.43 -2.72", "O 4.51 0.19 -2.90", "Zn 0.76 3.54 -2.34", "Zn -2.30 1.82 -2.28", "O -3.45 3.72 -0.93", "Zn -2.28 -1.50 -2.34", "Zn -1.23 0.21 -4.87", "Zn 1.57 1.86 -4.93", "H -3.69 4.19 -0.13", "H 2.05 -2.66 -0.06", "Zn 0.76 -2.90 -2.38", "O 0.60 0.27 -5.58", "Zn 1.57 -1.33 -4.98", "O 2.24 -2.87 -0.98"]}, "run_times": ["the ground state of a slab in VASP, in PBEsol and then r²SCAN and then HSE06, with its answer to a field (123 atoms): 1,451 s on 16 vCPUs (AMD EPYC).", "a core hole of a slab in VASP, in PBEsol and then r²SCAN and then HSE06, 5 runs (123 atoms): 1,357 to 1,933 s each on 16 vCPUs (AMD EPYC)."]}